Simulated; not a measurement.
{"material": "amorphous SiO₂/largely crystalline HfO₂ with an oxide layer of 75% Zr and 25% Lu", "family": "dipole layers between amorphous silica and largely crystalline hafnia", "design": {"dopant": "Zr", "codopant": "Lu", "share": 25}, "added_cations_1e14_per_cm2": {"Lu": 1.81, "Zr": 5.44}, "method": "Learned potentials made this structure. NEP89 quenched the two films, and PET-MAD relaxed them, and then, with every mass set to 25 u, melted the middle of the stack at 5000 K, held it at 3200 K for 4.5 ps, cooled it to 1400 K in 9 ps and then to 100 K, and relaxed it. r²SCAN at 500 eV (PAW, Γ point, dipole correction) then relaxed it for up to 12 steps, towards 0.12 eV/Å. Atoms tagged 0 stayed where the potentials put them, and those tagged 2 moved as one body. The undoped stacks' and crystalline oxides' values were calculated beforehand in the DFT code, with the same PAW files. A threshold shift is the vacuum step of a blank, which is the same stack with a layer of HfO₂, less this stack's.", "check_against_measurements": "This method missed its check: for six elements, differences between mean shifts were 0.32 V off, where 0.25 was allowed and predicting no change gives 0.44. That supports a large change's direction, and not its size. The other quantities are unchecked. No measured shift was compared for Lu. No measured shift was compared for Zr.", "limits": "There is no silicon channel, gate metal or fixed charge, and the layer was put at the interface by hand. The potentials have no explicit long-range electrostatics. PET-MAD's energies favour large dipoles more than r²SCAN's do, so it probably exaggerates differences between layers. The slab's free faces can set its gap. The melt's height is fixed by an assumed volume for each oxide, which the added thickness mostly repeats.", "note": "This is one small glass. Its step scatters from glass to glass by 0.6 to 1.2 V, depending on the layer, so only the mean of many is a prediction. A state's shares are as the DFT code divides it among the atoms, and another division would give other shares.", "zero_of_the_shifts": "The blank only adds HfO₂ to HfO₂, which should shift nothing, yet its vacuum step lies 0.26 ± 0.05 V from that of the stack with no layer, for an unknown cause. So the zero of these shifts is unsure by about that much, and those from the blank were mostly more negative than the measured ones. This layer's mean shift is negative from the blank and positive from the stack with no layer, so the calculation doesn't show which way it moves a threshold.", "threshold_shift_of_all_cells_V": {"mean": -0.093, "standard_error": 0.061, "cells": 127, "mean_from_the_stack_with_no_layer": 0.165}, "r2SCAN": {"vacuum_step_hafnia_less_silica_eV": -2.522, "slab_gap_eV": 3.667, "highest_filled_state_shares": {"O": 0.94, "Si": 0.02, "Hf": 0.01, "Zr": 0.02, "Lu": 0.01}, "lowest_empty_state_shares": {"O": 0.4, "Si": 0.0, "Hf": 0.6, "Zr": 0.0, "Lu": 0.0}, "threshold_shift_V": 0.731, "largest_force_left_eV_per_angstrom": 0.083, "dopants": {"Lu": {"effective_coordination_number": 4.56, "oxygen_bond_angstrom": 2.175, "share_of_its_oxygens_on_Si": 0.78, "share_of_its_oxygens_on_Hf": 0.0}, "Zr": {"effective_coordination_number": 4.88, "oxygen_bond_angstrom": 2.057, "share_of_its_oxygens_on_Si": 0.38, "share_of_its_oxygens_on_Hf": 0.46}}, "Si_O_Si_bridges": 42, "oxygens_on_one_Si": 12, "O_O_bonds": 0}, "structure_from_the_learned_potentials": {"cell_angstrom": [10.5, 10.5, 29.0], "elements": "O O Si O Si O Si O O O O Si O Si O O Si O O O O O O Si O O O O Si O O O Si Si Si O O Si O O Si O Si O O Si Si O O Si O Si Si O Si Si O O O O O O O O O O O Si O O Si Si Hf O O Hf O Hf Hf O O O O O O Hf O Hf O O O O O Hf Hf O Hf Hf O O Hf Hf O O Hf Hf Hf O O Hf O Hf O O O O O O Hf Hf O O O Hf O Hf O O O O O O O O O O O O Hf O O O Hf Hf Zr O Lu O O Zr Zr O O O O O O O Zr Lu Zr O Zr O O O O", "tags": "11100011000100101010111111001111011110100100110001010000101110011011010122222211221222221121222212211121121121211122221212121121112111112112112111111111111111111111111", "positions_angstrom": [[7.649, 3.016, 10.466], [3.877, 5.034, 12.612], [2.376, 7.015, 10.727], [10.055, 2.446, 8.943], [4.059, 4.326, 5.993], [10.076, 6.903, 7.785], [2.661, 5.854, 13.37], [7.145, 3.701, 13.304], [9.13, 8.247, 5.906], [6.52, 6.773, 7.748], [8.006, 0.011, 5.838], [4.569, 8.924, 10.452], [5.602, 4.932, 5.927], [1.937, 6.441, 5.685], [1.204, 7.572, 9.749], [5.473, 0.71, 6.575], [9.041, 7.878, 12.758], [7.048, 4.171, 7.98], [6.187, 0.729, 13.679], [9.766, 10.467, 7.691], [9.597, 9.318, 12.282], [5.608, 7.846, 9.881], [3.943, 9.665, 9.17], [3.796, 0.795, 9.292], [3.75, 3.723, 10.154], [9.059, 0.307, 10.14], [3.003, 5.303, 5.147], [2.064, 6.485, 7.31], [9.609, 0.296, 11.672], [8.541, 1.288, 12.389], [1.404, 4.306, 9.058], [3.387, 8.173, 11.289], [3.913, 1.186, 6.419], [7.972, 6.832, 10.957], [7.709, 4.3, 9.487], [5.221, 1.406, 9.609], [3.064, 7.185, 14.238], [9.46, 9.825, 6.201], [7.168, 5.514, 10.49], [7.665, 1.368, 8.033], [1.809, 9.397, 5.942], [8.144, 7.797, 9.661], [6.841, 5.403, 6.924], [6.835, 9.361, 7.951], [9.434, 6.643, 11.706], [3.782, 3.62, 11.795], [6.793, 7.977, 8.807], [0.389, 10.054, 5.417], [3.007, 0.001, 5.71], [2.958, 0.87, 14.904], [3.948, 2.685, 5.701], [2.999, 4.639, 9.018], [1.074, 7.456, 8.146], [0.328, 6.162, 5.38], [9.141, 1.09, 8.707], [9.542, 6.713, 6.258], [1.776, 6.34, 12.067], [3.537, 4.511, 7.474], [2.864, 0.52, 13.243], [6.373, 6.341, 18.33], [3.24, 6.095, 9.708], [3.166, 1.264, 7.865], [1.465, 8.93, 7.505], [2.374, 2.88, 12.24], [4.147, 1.935, 15.153], [2.218, 7.992, 5.18], [0.572, 0.919, 11.936], [10.462, 3.852, 9.629], [8.254, 5.712, 6.145], [2.73, 0.939, 10.526], [6.946, 0.243, 7.081], [2.135, 1.302, 11.967], [9.793, 8.799, 23.416], [2.79, 2.302, 21.847], [8.039, 4.706, 23.842], [8.042, 0.892, 22.327], [9.788, 2.304, 21.844], [4.541, 0.892, 22.33], [4.517, 5.322, 18.178], [0.885, 8.936, 19.552], [2.79, 7.55, 21.83], [1.042, 9.944, 23.848], [8.385, 8.867, 16.86], [8.045, 9.948, 23.848], [9.792, 5.022, 22.028], [6.292, 8.801, 23.42], [6.29, 10.277, 22.038], [1.043, 6.138, 22.31], [6.081, 9.026, 18.016], [7.535, 2.707, 15.848], [4.538, 9.947, 23.853], [1.582, 1.507, 15.491], [9.797, 7.55, 21.828], [2.792, 3.555, 23.428], [6.291, 3.558, 23.424], [8.039, 2.262, 23.799], [2.761, 2.654, 19.57], [9.79, 3.556, 23.426], [9.793, 10.276, 22.032], [10.38, 4.032, 16.987], [4.536, 10.365, 18.623], [7.731, 4.244, 16.987], [4.543, 2.26, 23.804], [4.706, 3.673, 19.592], [6.319, 7.682, 19.756], [1.042, 0.891, 22.326], [9.807, 2.256, 19.681], [1.034, 6.397, 20.169], [1.041, 7.502, 23.786], [9.712, 7.602, 19.805], [1.042, 4.7, 23.844], [1.014, 5.262, 18.228], [0.801, 3.656, 19.593], [4.972, 2.669, 12.305], [6.292, 5.023, 22.022], [8.044, 7.508, 23.781], [6.287, 2.303, 21.843], [2.793, 5.02, 22.03], [2.776, 7.818, 19.751], [8.042, 6.141, 22.308], [2.676, 6.569, 18.194], [4.543, 4.704, 23.844], [8.047, 6.504, 20.29], [2.791, 8.799, 23.418], [1.045, 1.17, 20.101], [7.914, 10.289, 18.22], [1.037, 2.257, 23.801], [4.482, 6.431, 20.094], [5.309, 9.874, 11.527], [8.139, 8.968, 19.661], [6.293, 7.553, 21.829], [3.405, 9.85, 15.391], [4.534, 6.865, 16.615], [4.539, 8.977, 20.062], [8.047, 6.129, 16.149], [9.949, 3.322, 14.136], [4.545, 7.507, 23.781], [9.87, 6.575, 18.134], [6.321, 2.464, 19.708], [2.791, 10.275, 22.034], [8.041, 3.403, 18.896], [4.548, 1.196, 20.185], [4.542, 6.139, 22.309], [1.184, 10.321, 18.137], [0.894, 3.442, 15.324], [9.521, 7.646, 14.253], [4.916, 9.531, 13.621], [1.136, 6.45, 16.258], [2.752, 4.054, 18.024], [6.021, 2.486, 14.46], [8.87, 3.284, 12.481], [9.773, 0.774, 18.169], [0.77, 9.029, 16.645], [1.96, 4.772, 14.347], [8.036, 1.167, 20.191], [7.442, 7.732, 12.268], [5.759, 4.229, 17.027], [9.234, 4.807, 9.163], [9.856, 7.495, 16.19], [6.347, 1.387, 11.337], [2.731, 7.767, 16.185], [2.84, 1.132, 18.222], [6.535, 7.542, 16.438], [2.999, 9.105, 18.039], [10.361, 3.766, 11.221], [6.256, 1.064, 18.218], [6.108, 8.382, 14.813]]}, "structure_after_r2SCAN": {"cell_angstrom": [10.5, 10.5, 29.0], "elements": "O O Si O Si O Si O O O O Si O Si O O Si O O O O O O Si O O O O Si O O O Si Si Si O O Si O O Si O Si O O Si Si O O Si O Si Si O Si Si O O O O O O O O O O O Si O O Si Si Hf O O Hf O Hf Hf O O O O O O Hf O Hf O O O O O Hf Hf O Hf Hf O O Hf Hf O O Hf Hf Hf O O Hf O Hf O O O O O O Hf Hf O O O Hf O Hf O O O O O O O O O O O O Hf O O O Hf Hf Zr O Lu O O Zr Zr O O O O O O O Zr Lu Zr O Zr O O O O", "tags": "11100011000100101010111111001111011110100100110001010000101110011011010122222211221222221121222212211121121121211122221212121121112111112112112111111111111111111111111", "positions_angstrom": [[7.657, 2.993, 10.466], [3.906, 5.05, 12.591], [2.371, 7.006, 10.709], [10.055, 2.446, 8.943], [4.059, 4.326, 5.993], [10.076, 6.903, 7.785], [2.665, 5.845, 13.322], [7.17, 3.639, 13.309], [9.13, 8.247, 5.906], [6.52, 6.773, 7.748], [8.006, 0.011, 5.838], [4.556, 8.904, 10.422], [5.602, 4.932, 5.927], [1.937, 6.441, 5.685], [1.206, 7.583, 9.75], [5.473, 0.71, 6.575], [9.145, 7.828, 12.617], [7.048, 4.171, 7.98], [6.054, 0.682, 13.697], [9.766, 10.467, 7.691], [9.706, 9.283, 12.201], [5.613, 7.838, 9.883], [3.909, 9.645, 9.158], [3.773, 0.774, 9.281], [3.78, 3.734, 10.135], [9.043, 0.3, 10.128], [3.003, 5.303, 5.147], [2.064, 6.485, 7.31], [9.6, 0.277, 11.647], [8.493, 1.201, 12.401], [1.41, 4.304, 9.081], [3.388, 8.159, 11.292], [3.913, 1.186, 6.419], [8.023, 6.784, 10.885], [7.71, 4.279, 9.478], [5.199, 1.383, 9.599], [3.031, 7.216, 14.15], [9.46, 9.825, 6.201], [7.159, 5.488, 10.476], [7.665, 1.368, 8.033], [1.809, 9.397, 5.942], [8.161, 7.779, 9.615], [6.841, 5.403, 6.924], [6.835, 9.361, 7.951], [9.52, 6.609, 11.559], [3.794, 3.636, 11.769], [6.793, 7.977, 8.807], [0.389, 10.054, 5.417], [3.007, 0.001, 5.71], [2.903, 0.903, 14.87], [3.948, 2.685, 5.701], [3.004, 4.643, 9.009], [1.074, 7.456, 8.146], [0.328, 6.162, 5.38], [9.141, 1.09, 8.707], [9.542, 6.713, 6.258], [1.762, 6.304, 12.032], [3.537, 4.511, 7.474], [2.766, 0.565, 13.221], [6.288, 6.493, 18.189], [3.246, 6.103, 9.693], [3.166, 1.264, 7.865], [1.465, 8.93, 7.505], [2.369, 2.921, 12.194], [4.031, 2.03, 15.123], [2.218, 7.992, 5.18], [0.517, 1.006, 11.905], [10.46, 3.852, 9.633], [8.254, 5.712, 6.145], [2.696, 0.938, 10.506], [6.946, 0.243, 7.081], [2.089, 1.353, 11.922], [9.715, 8.971, 23.222], [2.712, 2.474, 21.654], [7.96, 4.878, 23.649], [7.964, 1.063, 22.134], [9.71, 2.476, 21.651], [4.462, 1.063, 22.137], [4.493, 5.399, 18.034], [0.803, 9.072, 19.313], [2.712, 7.721, 21.637], [0.963, 10.115, 23.654], [8.306, 8.916, 16.621], [7.966, 10.12, 23.655], [9.714, 5.194, 21.835], [6.214, 8.972, 23.226], [6.212, 10.448, 21.845], [0.965, 6.309, 22.117], [5.998, 9.138, 17.782], [7.501, 2.595, 15.81], [4.46, 10.119, 23.66], [1.51, 1.452, 15.545], [9.718, 7.722, 21.635], [2.714, 3.727, 23.235], [6.213, 3.73, 23.23], [7.961, 2.434, 23.606], [2.683, 2.753, 19.394], [9.712, 3.728, 23.233], [9.715, 10.448, 21.839], [10.235, 4.081, 16.905], [4.466, 10.488, 18.42], [7.836, 4.213, 16.799], [4.465, 2.432, 23.611], [4.602, 3.79, 19.458], [6.252, 7.855, 19.56], [0.964, 1.062, 22.133], [9.734, 2.35, 19.488], [0.962, 6.542, 19.995], [0.963, 7.673, 23.593], [9.636, 7.776, 19.614], [0.964, 4.872, 23.651], [0.939, 5.376, 18.124], [0.74, 3.766, 19.45], [4.964, 2.669, 12.296], [6.213, 5.195, 21.829], [7.966, 7.679, 23.588], [6.209, 2.474, 21.65], [2.715, 5.192, 21.837], [2.702, 7.957, 19.56], [7.964, 6.312, 22.115], [2.605, 6.669, 18.044], [4.465, 4.876, 23.651], [7.97, 6.688, 20.111], [2.713, 8.97, 23.225], [0.977, 1.294, 19.922], [7.837, 10.396, 17.902], [0.959, 2.429, 23.608], [4.403, 6.571, 19.919], [5.282, 9.875, 11.486], [8.079, 9.133, 19.392], [6.215, 7.725, 21.636], [3.386, 9.892, 15.337], [4.47, 6.862, 16.451], [4.472, 9.122, 19.874], [8.002, 6.151, 15.995], [9.98, 3.279, 14.133], [4.467, 7.678, 23.588], [9.788, 6.664, 18.003], [6.252, 2.597, 19.478], [2.713, 10.446, 21.841], [8.027, 3.509, 18.744], [4.488, 1.325, 19.99], [4.464, 6.311, 22.116], [1.118, 10.431, 17.845], [0.908, 3.463, 15.318], [9.631, 7.551, 14.099], [4.765, 9.465, 13.524], [1.061, 6.438, 16.142], [2.66, 4.147, 17.829], [5.957, 2.451, 14.419], [8.874, 3.198, 12.47], [9.706, 0.854, 17.962], [0.721, 9.037, 16.454], [1.998, 4.764, 14.323], [7.953, 1.318, 20.016], [7.538, 7.688, 12.204], [5.838, 4.262, 17.04], [9.23, 4.8, 9.164], [9.788, 7.497, 16.036], [6.328, 1.369, 11.31], [2.652, 7.783, 16.079], [2.774, 1.231, 18.053], [6.479, 7.558, 16.267], [2.933, 9.201, 17.861], [10.343, 3.76, 11.228], [6.18, 1.173, 18.023], [6.039, 8.314, 14.612]]}, "run_times": ["melt and quench of 2 cells with the learned potential PET-MAD, 64 runs (167 atoms): 2,313 to 8,141 s each on 4 vCPUs (AMD EPYC, Intel Xeon).", "r²SCAN relaxation, 128 runs (167 atoms): 123 to 738 s each on 16 vCPUs (AMD EPYC, Intel Xeon).", "HSE06 single point, 4 runs (167 atoms): 659 to 696 s each on 16 vCPUs (AMD EPYC)."]}